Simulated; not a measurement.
{"formula": "K5UBr8", "space_group": "I-4", "property": "electric field gradients and quadrupole couplings", "method": {"name": "r²SCAN+U (U = 1 eV on uranium)", "program": "dft", "known_error": "In our tests on 74 crystals, none a known magnet or with a U, 83 quadrupole couplings lay typically 10% from the measured ones, but small ones can be far off, and in four salts with nearly degenerate d orbitals Fe's Mössbauer splittings were mostly 1.6 to 3 times too large."}, "notes": ["The gradients are for atoms at rest. Vzz is the tensor's principal value of largest size. A coupling is the size of eQVzz/h, for the isotope's tabulated quadrupole moment Q (Stone, IAEA, INDC(NDS)-0833, 2021). A site's number counts its element's sites in the structure's order.", "Spin–orbit coupling is left out, which can move the gradients at and beside U. In our tests it moved some heavy elements' by next to nothing, and Bi's in Bi₂Se₃ by over half.", "The remaining notes are on the crystal's structure and ground state.", "The ground state's moments on uranium are the spins alone, without the orbital moments that spin–orbit coupling brings. The real moments on uranium, and their order, may be quite different, or they may vanish.", "In our tests on UO₂, CeO₂ and CeF₃, the gap in r²SCAN+U was about 1 to 3 eV too narrow (against the measured gaps in Chen and Kaltsoyannis, J. Phys. Chem. C 126, 11426, 2022; Lukens et al., Chemical Science, 2023; and Itoh et al., Journal of Luminescence, 2009).", "r²SCAN+U can choose the wrong magnetic order, or give one to a crystal that really has none."], "caution": "The crystal's structure or ground state is in some doubt; see the notes after the results.", "values": {"sites": {"K1": {"Vzz_1e21_V_per_m2": 2.07, "asymmetry": 0.1, "isotope": "39K", "quadrupole_coupling_size_MHz": 3.02, "highest_NQR_line_MHz": 1.51}, "K2": {"Vzz_1e21_V_per_m2": 0.93, "asymmetry": 0.75, "isotope": "39K", "quadrupole_coupling_size_MHz": 1.35, "highest_NQR_line_MHz": 0.735}, "U": {"Vzz_1e21_V_per_m2": null}, "Br1": {"Vzz_1e21_V_per_m2": 11.3, "asymmetry": 0.47, "Vzz_axis": "towards a neighbouring U", "isotope": "79Br", "quadrupole_coupling_size_MHz": 84.4, "highest_NQR_line_MHz": 43.7}, "Br2": {"Vzz_1e21_V_per_m2": 9.85, "asymmetry": 0.53, "Vzz_axis": "towards a neighbouring U", "isotope": "79Br", "quadrupole_coupling_size_MHz": 73.5, "highest_NQR_line_MHz": 38.4}}}, "structure": {"cell": {"a": 9.678, "c": 9.723}, "sites": [["K", "2a", 0, 0, 0], ["K", "8g", 0.1193, 0.2541, 0.6392], ["U", "2c", 0, 0.5, 0.25], ["Br", "8g", 0.065, 0.3293, 0.9733], ["Br", "8g", 0.069, 0.2021, 0.3145]], "relaxed_in": "r²SCAN+U (U = 1 eV on uranium)", "starting_structure": "a calculated one from the Alexandria database"}, "ground_state": {"method": "r²SCAN+U", "program": "dft", "energy_above_hull_meV_per_atom": 29, "magnetic_order": "ferromagnetic", "kind_of_order_is_decided_in_this_method": false}, "notes_on_the_results": {"notes": ["In 10²¹ V/m², Vzz comes out as +10.9 (asymmetry 0.14) at U. That isn't given as a value, since the f shell may be partly filled, and this calculation can't be relied on for which of its orbitals are filled.", "By Löwdin's projections, Br1's p orbital along the axis of Vzz holds 1.81 electrons, and the two across it 1.92 each on average; Br2's p orbital along the axis of Vzz holds 1.80 electrons, and the two across it 1.90 each on average. These counts move charge from anions to cations, so they compare only between sites with like neighbours, and to about 0.03 electron. In our tests an imbalance of under 0.2 electron followed the gradient poorly.", "The gradients are those of the magnetic state, whose order, uneven filling of the orbitals or slight distortion can give a site a gradient or an asymmetry that the structure's symmetry forbids. Where it makes a site's atoms differ, the largest is given. Vzz runs from +9.53 to +9.85 at Br2. An NQR line leaves out the hyperfine field of that order, which would split it.", "The remaining notes are on the crystal's structure and ground state.", "The magnetic order is undecided, since the lowest states are too close to rank with confidence. The spins lie 8.4 Å or more apart and hardly couple, so they would be paramagnetic at all but the lowest temperatures.", "An order of the f orbitals strains the crystal by up to 0.2% and shifts atoms by up to 0.03 Å, which is averaged out in the structure that is given.", "The electrons with a U may settle in several states, and this is the lowest that a search found in this cell."]}, "run_times": {"this_property": ["r²SCAN+U single point with electric field gradients (14 atoms, 96 k-points, spin-polarised): 87 s on 16 vCPUs (Intel Xeon).", "r²SCAN+U single point (14 atoms, 96 k-points, spin-polarised): 76 s on 16 vCPUs (Intel Xeon).", "Together these used 43 vCPU-minutes."]}}